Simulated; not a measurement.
{"molecule": "Zr(NHMe)(OMe)3", "what": "How trimethoxo(methylamido)zirconium ionises, takes up an electron and breaks into ions, in the gas", "formula": "C4H13NO3Zr", "ligands": {"NHMe": "methylamido", "OMe": "methoxo"}, "about": "Each species is calculated as one molecule in vacuum, in its lowest form found. Molecules are chosen to fill series, and some have never been made.", "series": ["The ions of M(NHMe)(OMe)3, in the gas", "The ions of Zr(OMe)3X, in the gas", "The ions of Zr(NHMe)X3, in the gas", "The ions of Zr(NHMe)₄₋ₙ(OMe)ₙ, in the gas", "Ions by the loss of NHMe from M(NHMe)(OMe)3, in the gas", "Ions by the loss of X from Zr(OMe)3X, in the gas", "Ions by the loss of NHMe from Zr(NHMe)X3, in the gas", "Ions by the loss of OMe from M(NHMe)(OMe)3, in the gas", "Ions by the loss of OMe from Zr(OMe)3X, in the gas", "Ions by the loss of X from Zr(NHMe)X3, in the gas"], "method": {"program": "PySCF 2.15.1, with density fitting. Our own code converges most of its orbitals, by direct minimisation, moves the atoms, and does some of its sums in a faster order.", "structures": "Relaxed in ωB97X-D3(BJ) and def2-TZVP (def2-SVP on C and H past 12 atoms), with core potentials beyond Kr, and with diffuse s and p functions for an anion. Differences of its forces gave the harmonic vibrations. Hirshfeld's charges and spins rest on spherical, spin-restricted Hartree–Fock atoms in their ground configurations, with fractional fillings.", "search": "A neutral's shapes, conformers and spins were searched with the learned potential OrbMol-v2, and then with DFT. Each ion was relaxed in its likely spins, first in def2-SVP, from the neutral's structure, from forms that the potential proposed and, with up to 8 atoms, from stretched and bent ones. It's the lowest form that any start reached, even if its bonds changed. Other isomers weren't searched for, and may lie lower. For Zr(NHMe)(OMe)3⁻, a low form with other bonds that the search had passed over was then tried in ωB97M-V. Whatever its spin, such a further form is given only if, with the shared terms, it's over 0.05 eV below the first in ωB97M-V, and below it in another functional too.", "energies": "Differences of single points on those structures, with all electrons and scalar relativity (X2C), in x2c-TZVPPall with diffuse s, p and d functions (on H, x2c-TZVPall with a diffuse s). Each electronic state is the lowest found in ωB97X-D3(BJ), and the other methods start from it. Open shells are unrestricted, and so is a singlet where that was found to lower it. The main method is ωB97M-V, whose VV10 term is added after convergence, and B2GP-PLYP is a double hybrid. Each species has the spin that is lowest in ωB97M-V, unless all three other functionals put another lower. PBE0, and r²SCAN more so, tend to spread a hole or an extra electron too widely, which makes such ions too stable. An anion counts only if it holds its electron, in ωB97M-V and at its own structure, since the energy of one that doesn't depends on the basis.", "shared_terms": "Every method's value includes the same spin–orbit shift, from two-component X2C with Boettger's screening, in a split-valence basis, with 30% exact and 70% non-collinear Slater exchange, whose spin part is scaled where a transition metal's spin would otherwise change. In tests that scaling itself lowered a state by up to 0.14 eV (2% of an ionisation energy), and which states had it isn't recorded. The shift can also miss much of a degenerate level's lowering, which matters most in small radicals of heavy metals. Adiabatic values and thresholds are for 0 K, with the same unscaled zero-point energies. Vertical ones have none. An affinity is positive where the anion lies below the neutral.", "neutrals_whose_search_was_refined_in_PBE0-D3(BJ)_in_dft": ["Zr(NHMe)(OMe)3", "Zr(OMe)3", "NHMe", "OCH3"]}, "checks_against_measurements": ["On 24 measured vertical ionisation energies of transition metals' compounds (d⁰ and d¹⁰ halides and oxides, metallocenes and two carbonyls), ωB97M-V is off by a mean of 0.22 eV (2.3%), which passes the limit of 5% that was set beforehand, as do its trends. It had no case like this one, so this counts as unchecked.", "On 23 measured adiabatic ionisation energies of transition metals' compounds (small oxides, carbonyls, Cp compounds and three monofluorides), ωB97M-V is off by a mean of 0.22 eV (2.9%), which passes the limit of 5% that was set beforehand, as do its trends. It had no case like this one, so this counts as unchecked.", "On 36 measured adiabatic electron affinities of transition metals' compounds (mostly oxides and carbonyls, with only two halides), ωB97M-V is off by a mean of 0.20 eV (9.8%), which passes the limit of 12% that was set beforehand, as do its trends. It had no case like this one, so this counts as unchecked.", "On 14 measured vertical detachment energies (two thirds of them of metal halides' closed-shell anions), ωB97M-V is off by a mean of 0.13 eV (2.7%), but that is too few to judge. It gave no value for 1 more. Its mean signed error is -2.0%, and its largest is 0.22 eV. Its differences between related molecules are 17% off, and 5 of the 5 that are clearly not zero have the right sign. The other methods' mean errors are PBE0-D3(BJ) 11.1% on 14, r²SCAN-D4 15.0% on 14, B2GP-PLYP-D3(BJ) 5.4% on 14, CCSD(T) 1.2% on 14.", "On 16 measured thresholds of dissociative ionisation (of halomethanes, three hydrides and three carbonyls), ωB97M-V is off by a mean of 0.25 eV (2.1%), which passes the limit of 3% that was set beforehand, as do its trends. It had no case like this one, so this counts as unchecked.", "Vertical affinities and the other thresholds have no check of their own."], "check_of_the_search": "120 of these molecules, of up to 25 atoms, were drawn at random and calculated again from other starts, with twice the search. Of 63 main-group ones, 59 kept their ionisation energies and adiabatic affinity within 0.05 eV (about 0.5% of an ionisation energy), and in 1 a value changed by over 0.2 eV or only one search found the ion. Of 57 with a transition metal, 54 kept their ionisation energies and adiabatic affinity within 0.05 eV (about 0.5% of an ionisation energy), and in none a value changed by over 0.2 eV or only one search found the ion.", "check_in_a_second_code": "Psi4 1.11 repeated ωB97M-V's single points for 56 small molecules drawn at random, from its own first guess and with no search for the electronic state. Of 99 adiabatic ionisation energies and affinities, 88 agree within 0.02 eV (about 0.2% of an ionisation energy, or 1% of an affinity), and 9 differ by over 0.1 eV. In 8 of those Psi4's total energies are the higher, as they would be if it stopped in a higher state. The median difference is 0.3 meV. ", "ionisation": {"vertical_ionisation_energy": {"eV": {"ωB97M-V": 8.2, "PBE0-D3(BJ)": 7.97, "r²SCAN-D4": 7.75, "B2GP-PLYP-D3(BJ)": 8.14}, "agreement": "They agree on its sign, and span 0.45 eV (5% of ωB97M-V's).", "of_which_eV": {"spin–orbit": 0.0}}, "adiabatic_ionisation_energy": {"eV": {"ωB97M-V": 7.52, "PBE0-D3(BJ)": 7.38, "r²SCAN-D4": 7.28, "B2GP-PLYP-D3(BJ)": 7.46}, "agreement": "They agree on its sign, and span 0.24 eV (3% of ωB97M-V's).", "of_which_eV": {"zero-point": 0.01, "spin–orbit": 0.0}}, "the_ion's_relaxation_from_the_neutral's_structure_in_ωB97M-V_eV": -0.69, "the_orbital_that_is_emptied_in_ωB97M-V": {"percent_on": {"N 2p": 74, "H 1s": 10, "O 2p": 7, "Zr 4d": 6}, "rms_radius_Å": 1.6, "without_that_electron_it_is_a": "doublet"}}, "attachment": {"adiabatic_electron_affinity": {"the_ion_is": "loosely held pieces", "eV": {"ωB97M-V": -0.41, "PBE0-D3(BJ)": -0.4, "r²SCAN-D4": -0.15, "B2GP-PLYP-D3(BJ)": -0.27}, "agreement": "They agree on its sign, and span 0.26 eV (63% of ωB97M-V's).", "of_which_eV": {"zero-point": 0.26, "spin–orbit": 0.0}}, "anion's_vertical_detachment_energy": {"the_ion_is": "loosely held pieces", "eV": {"ωB97M-V": 4.17, "PBE0-D3(BJ)": 3.89, "r²SCAN-D4": 3.63, "B2GP-PLYP-D3(BJ)": 4.07}, "agreement": "They agree on its sign, and span 0.54 eV (13% of ωB97M-V's).", "of_which_eV": {"spin–orbit": 0.0}}, "the_extra_electron's_orbital_in_the_relaxed_anion_in_ωB97M-V": {"percent_on": {"N 2p": 77, "H 1s": 10, "O 2p": 6, "Zr 4d": 4}, "rms_radius_Å": 1.6, "without_that_electron_it_is_a": "triplet"}, "notes": ["At the neutral's structure, Zr(NHMe)(OMe)3⁻ isn't bound in these calculations, so no vertical affinity is given.", "Zr(NHMe)(OMe)3⁻ has 1 stretched or broken C–O bond (3.23 Å). Without the long bond, its pieces are C3H10NO3Zr (Hirshfeld charge -0.91) and CH3 (Hirshfeld charge -0.09).", "A spectrum is unlikely to show the adiabatic value, since that form is so unlike the neutral, and a barrier may lie between them.", "In ωB97M-V a doublet form of Zr(NHMe)(OMe)3⁻ with the neutral's bonds lies 0.06 eV higher at 0 K, and gives an affinity of -0.48 eV.", "In ωB97M-V the anion lies above the neutral and a free electron, so it's at best metastable."]}, "breaking": {"a_threshold_is": "The least energy that an electron has to bring, for two parts at rest in their lowest forms. An ion can appear later than that, since no barrier or rate of breaking is calculated, and attachment happens only at the molecule's resonances, which aren't calculated either. A negative threshold means that the step gives out energy. To break a bond into neutrals or an ion pair, an electron usually has to excite the molecule first, which can take several eV more than the energy given. Only the breaks that are listed were calculated, and another, such as one within a ligand or the loss of H2 or HX, may need less.", "breaks": [{"parts": [{"species": "Zr(OMe)3", "name": "trimethoxozirconium", "spins": {"Zr(OMe)3": "doublet", "Zr(OMe)3⁺": "singlet", "Zr(OMe)3⁻": "singlet"}, "in_ωB97M-V_eV": {"adiabatic ionisation energy": 5.87, "adiabatic electron affinity": 0.25}}, {"species": "NHMe", "name": "methylaminyl radical", "spins": {"NHMe": "doublet", "NHMe⁺": "singlet", "NHMe⁻": "singlet"}, "in_ωB97M-V_eV": {"adiabatic ionisation energy, to NHMe⁺ (rearranged)": 5.94, "adiabatic electron affinity": 0.39}, "notes": ["NHMe⁺ has 1 stretched or broken C–H bond (2.00 Å) and 1 new N–H contact at a bonding distance (1.02 Å).", "In the search's def2-SVP, the lowest form with the neutral's bonds is a triplet 3.9 eV higher, which may not be a minimum."]}], "thresholds": [{"bond dissociation energy at 0 K": "Zr(NHMe)(OMe)3 → Zr(OMe)3 + NHMe", "eV": {"ωB97M-V": 3.86, "PBE0-D3(BJ)": 3.73, "r²SCAN-D4": 3.63, "B2GP-PLYP-D3(BJ)": 3.91}, "agreement": "They agree on its sign, and span 0.28 eV (7% of ωB97M-V's).", "of_which_eV": {"zero-point": -0.11, "spin–orbit": 0.0}}, {"dissociative ionisation": "e⁻ + Zr(NHMe)(OMe)3 → Zr(OMe)3⁺ + NHMe + 2 e⁻", "eV": {"ωB97M-V": 9.73, "PBE0-D3(BJ)": 9.6, "r²SCAN-D4": 9.5, "B2GP-PLYP-D3(BJ)": 9.72}, "agreement": "They agree on its sign, and span 0.23 eV (2% of ωB97M-V's).", "of_which_eV": {"zero-point": -0.06, "spin–orbit": 0.0}, "dissociation_energy_of_Zr(NHMe)(OMe)3⁺_into_these_in_ωB97M-V_eV": 2.22}, {"dissociative ionisation": "e⁻ + Zr(NHMe)(OMe)3 → Zr(OMe)3 + NHMe⁺ (rearranged) + 2 e⁻", "eV": {"ωB97M-V": 9.8, "PBE0-D3(BJ)": 9.82, "r²SCAN-D4": 9.82, "B2GP-PLYP-D3(BJ)": 9.86}, "agreement": "They agree on its sign, and span 0.06 eV (1% of ωB97M-V's).", "of_which_eV": {"zero-point": 0.03, "spin–orbit": 0.0}, "dissociation_energy_of_Zr(NHMe)(OMe)3⁺_into_these_in_ωB97M-V_eV": 2.29}, {"dissociative attachment": "e⁻ + Zr(NHMe)(OMe)3 → Zr(OMe)3⁻ + NHMe", "eV": {"ωB97M-V": 3.61, "PBE0-D3(BJ)": 3.52, "r²SCAN-D4": 3.46, "B2GP-PLYP-D3(BJ)": 3.6}, "agreement": "They agree on its sign, and span 0.15 eV (4% of ωB97M-V's).", "of_which_eV": {"zero-point": -0.17, "spin–orbit": 0.0}, "dissociation_energy_of_Zr(NHMe)(OMe)3⁻_into_these_in_ωB97M-V_eV": 3.19}, {"dissociative attachment": "e⁻ + Zr(NHMe)(OMe)3 → Zr(OMe)3 + NHMe⁻", "eV": {"ωB97M-V": 3.47, "PBE0-D3(BJ)": 3.46, "r²SCAN-D4": 3.38, "B2GP-PLYP-D3(BJ)": 3.55}, "agreement": "They agree on its sign, and span 0.17 eV (5% of ωB97M-V's).", "of_which_eV": {"zero-point": -0.16, "spin–orbit": 0.0}, "dissociation_energy_of_Zr(NHMe)(OMe)3⁻_into_these_in_ωB97M-V_eV": 3.06}, {"ion pair": "e⁻ + Zr(NHMe)(OMe)3 → Zr(OMe)3⁺ + NHMe⁻ + e⁻", "eV": {"ωB97M-V": 9.35, "PBE0-D3(BJ)": 9.33, "r²SCAN-D4": 9.25, "B2GP-PLYP-D3(BJ)": 9.36}, "agreement": "They agree on its sign, and span 0.11 eV (1% of ωB97M-V's).", "of_which_eV": {"zero-point": -0.12, "spin–orbit": 0.0}}]}, {"parts": [{"species": "Zr(NHMe)(OMe)2", "name": "dimethoxo(methylamido)zirconium", "spins": {"Zr(NHMe)(OMe)2": "doublet"}, "notes": ["Its ions weren't calculated here."]}, {"species": "OCH3", "name": "methoxy radical", "spins": {"OCH3": "doublet", "OCH3⁺": "singlet", "OCH3⁻": "singlet"}, "in_ωB97M-V_eV": {"adiabatic ionisation energy, to OCH3⁺ (rearranged)": 7.17, "adiabatic electron affinity": 1.46}, "notes": ["OCH3⁺ has 1 stretched or broken C–H bond (1.89 Å) and 1 new O–H contact at a bonding distance (0.98 Å).", "In the search's def2-SVP, the lowest form with the neutral's bonds is a triplet 3.5 eV higher, which may not be a minimum."]}], "thresholds": [{"bond dissociation energy at 0 K": "Zr(NHMe)(OMe)3 → Zr(NHMe)(OMe)2 + OCH3", "eV": {"ωB97M-V": 4.81, "PBE0-D3(BJ)": 4.63, "r²SCAN-D4": 4.59, "B2GP-PLYP-D3(BJ)": 4.91}, "agreement": "They agree on its sign, and span 0.32 eV (7% of ωB97M-V's).", "of_which_eV": {"zero-point": -0.12, "spin–orbit": 0.0}}, {"dissociative ionisation": "e⁻ + Zr(NHMe)(OMe)3 → Zr(NHMe)(OMe)2 + OCH3⁺ (rearranged) + 2 e⁻", "eV": {"ωB97M-V": 11.99, "PBE0-D3(BJ)": 11.99, "r²SCAN-D4": 12.03, "B2GP-PLYP-D3(BJ)": 12.09}, "agreement": "They agree on its sign, and span 0.10 eV (1% of ωB97M-V's).", "of_which_eV": {"zero-point": -0.01, "spin–orbit": 0.0}, "dissociation_energy_of_Zr(NHMe)(OMe)3⁺_into_these_in_ωB97M-V_eV": 4.47}, {"dissociative attachment": "e⁻ + Zr(NHMe)(OMe)3 → Zr(NHMe)(OMe)2 + OCH3⁻", "eV": {"ωB97M-V": 3.35, "PBE0-D3(BJ)": 3.25, "r²SCAN-D4": 3.2, "B2GP-PLYP-D3(BJ)": 3.41}, "agreement": "They agree on its sign, and span 0.21 eV (6% of ωB97M-V's).", "of_which_eV": {"zero-point": -0.15, "spin–orbit": 0.0}, "dissociation_energy_of_Zr(NHMe)(OMe)3⁻_into_these_in_ωB97M-V_eV": 2.94}]}], "notes": ["Some or all of the channels that give an ion of Zr(NHMe)(OMe)2 are missing here, and they may need much less than those given."]}, "structures": [{"species": "Zr(NHMe)(OMe)3", "spin": "singlet", "in_ωB97X-D3(BJ)": {"parts": [{"part": "Zr", "count": 1, "Hirshfeld_charge_e": 0.82}, {"part": "NHMe", "count": 1, "distances_Å": {"Zr–N": 2.045}, "Hirshfeld_charge_e": -0.17}, {"part": "OMe", "count": 3, "distances_Å": {"Zr–O": 1.93}, "Hirshfeld_charge_e": -0.21}], "angles_degrees": {"N–Zr–O": [107, 108, 109], "O–Zr–O": [108, 112, 113]}, "zero_point_energy_eV": 4.837, "atoms_Å": "Zr 0.000 0.000 0.000; C -2.151 1.181 1.830; N -0.736 1.192 1.489; H -2.341 0.858 2.870; H -2.687 0.470 1.176; H -2.635 2.165 1.686; H -0.207 1.835 2.062; C 3.201 0.601 -0.580; O 1.857 0.477 -0.222; H 3.694 1.373 0.037; H 3.739 -0.352 -0.430; H 3.302 0.893 -1.640; C -1.817 0.493 -2.746; O -1.059 0.305 -1.592; H -1.191 0.884 -3.569; H -2.268 -0.458 -3.081; H -2.633 1.216 -2.565; C -0.431 -3.128 1.039; O -0.204 -1.855 0.518; H -1.140 -3.691 0.405; H 0.510 -3.704 1.092; H -0.854 -3.069 2.058"}}, {"species": "Zr(NHMe)(OMe)3⁺", "spin": "doublet", "⟨S²⟩_in_ωB97M-V": 0.75, "starts_relaxed": {"by the learned potential": 36, "by DFT": 3}, "in_ωB97X-D3(BJ)": {"parts": [{"part": "Zr", "count": 1, "Hirshfeld_charge_e": 0.94, "Hirshfeld_spin": 0.02}, {"part": "NHMe", "count": 1, "distances_Å": {"Zr–N": 2.287}, "Hirshfeld_charge_e": 0.41, "Hirshfeld_spin": 0.95}, {"part": "OMe", "count": 3, "distances_Å": {"Zr–O": 1.893}, "Hirshfeld_charge_e": -0.12, "Hirshfeld_spin": 0.0}], "angles_degrees": {"N–Zr–O": [102, 105], "O–Zr–O": [114, 115]}, "zero_point_energy_eV": 4.845, "atoms_Å": "Zr 0.000 0.000 0.000; C -2.169 1.298 2.131; N -0.832 1.375 1.627; H -2.143 1.119 3.224; H -2.742 0.505 1.634; H -2.674 2.275 1.999; H -0.298 2.117 2.084; C 3.192 0.696 -0.461; O 1.819 0.493 -0.174; H 3.584 1.499 0.182; H 3.756 -0.229 -0.268; H 3.314 0.987 -1.515; C -1.780 0.581 -2.717; O -1.098 0.414 -1.487; H -1.066 0.865 -3.506; H -2.282 -0.357 -2.998; H -2.534 1.376 -2.612; C -0.419 -3.082 1.102; O -0.309 -1.719 0.736; H -1.068 -3.611 0.388; H 0.577 -3.551 1.108; H -0.856 -3.155 2.110"}}, {"species": "Zr(NHMe)(OMe)3⁻", "spin": "doublet", "⟨S²⟩_in_ωB97M-V": 0.75, "starts_relaxed": {"by the learned potential": 36, "by DFT": 4}, "in_ωB97X-D3(BJ)": {"parts": [{"part": "Zr", "count": 1, "Hirshfeld_charge_e": 0.68, "Hirshfeld_spin": 0.0}, {"part": "NHMe", "count": 1, "distances_Å": {"Zr–N": 2.12}, "Hirshfeld_charge_e": -0.31, "Hirshfeld_spin": 0.0}, {"part": "OMe", "count": 1, "distances_Å": {"Zr–O": 1.8}, "Hirshfeld_charge_e": -0.64, "Hirshfeld_spin": 1.0}, {"part": "OMe", "count": 2, "distances_Å": {"Zr–O": 2.033}, "Hirshfeld_charge_e": -0.36, "Hirshfeld_spin": 0.0}], "angles_degrees": {"N–Zr–O": [108, 109], "O–Zr–O": [108, 111]}, "zero_point_energy_eV": 4.576, "atoms_Å": "Zr 0.000 0.000 0.000; C -1.693 1.598 2.146; N -0.396 1.409 1.533; H -1.710 1.389 3.238; H -2.426 0.904 1.693; H -2.112 2.618 2.007; H 0.297 2.029 1.928; C 4.819 1.037 -0.759; O 1.739 0.118 -0.448; H 5.102 1.825 -1.464; H 5.607 0.585 -0.149; H 3.770 0.714 -0.662; C -1.039 0.812 -2.919; O -1.183 0.403 -1.603; H 0.025 0.875 -3.230; H -1.544 0.113 -3.621; H -1.488 1.815 -3.088; C 0.217 -3.051 0.944; O -0.446 -1.867 0.670; H -0.235 -3.908 0.399; H 1.290 -3.013 0.660; H 0.176 -3.303 2.027"}}], "run_times": ["ωB97X-D3(BJ) relaxations of a neutral species, with its vibrations, and its single points in four functionals and with spin–orbit coupling, and its ions at that structure, its Hartree–Fock orbitals and its dipole in small fields, in PySCF, 2 runs (16 to 22 atoms): 921 to 1,833 s each on 8 vCPUs (AMD EPYC).", "search over the ions' shapes, conformers and spins, with the learned potential OrbMol-v2, 4 runs (5 to 22 atoms): 34 to 145 s each on 4 vCPUs (AMD EPYC).", "ωB97X-D3(BJ) relaxations of a cation, with its vibrations, and its single points in four functionals and with spin–orbit coupling, in PySCF, 2 runs (16 to 22 atoms): 540 to 1,959 s each on 8 vCPUs (AMD EPYC).", "ωB97X-D3(BJ) relaxations of an anion, with its vibrations, and its single points in four functionals and with spin–orbit coupling, in PySCF, 3 runs (16 to 22 atoms): 777 to 2,755 s each on 8 vCPUs (AMD EPYC, Intel Xeon).", "ωB97X-D3(BJ) relaxations of a neutral species, with its vibrations, and its single points in four functionals and with spin–orbit coupling, and its ions at that structure, its Hartree–Fock orbitals and its dipole in small fields, in PySCF, 2 runs (5 to 6 atoms): 64 to 126 s each on 4 vCPUs (AMD EPYC).", "ωB97X-D3(BJ) relaxations of a cation, with its vibrations, and its single points in four functionals and with spin–orbit coupling, in PySCF, 2 runs (5 to 6 atoms): 71 to 101 s each on 4 vCPUs (AMD EPYC).", "ωB97X-D3(BJ) relaxations of an anion, with its vibrations, and its single points in four functionals and with spin–orbit coupling, in PySCF, 2 runs (5 to 6 atoms): 70 to 78 s each on 4 vCPUs (AMD EPYC).", "search over shapes, conformers and spins, with the learned potential OrbMol-v2 (17 atoms): 36 s on 4 vCPUs (AMD EPYC).", "ωB97X-D3(BJ) relaxations of a neutral species, with its vibrations, and its single points in four functionals and with spin–orbit coupling, in PySCF (17 atoms): 651 s on 8 vCPUs (AMD EPYC)."]}